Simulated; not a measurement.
{"formula": "CsCe2Br7", "space_group": "Pnma", "property": "relaxed structure and formation energy", "method": {"name": "r²SCAN+U (U = 1 eV on Ce)", "program": "dft", "known_error": "On oxides and halides of Ce and uranium in our tests, it missed measured formation enthalpies by 0.04 eV per atom on average."}, "notes": ["A learned potential took the relaxation's first steps, and DFT finished it. No distortion of lower symmetry was looked for, except any that an order of spins or orbitals brings, so the crystal may be unstable against one.", "The hull is built from a list of measured and predicted phases of these elements, in the same method. Most of those were relaxed by a learned potential and then loosely by DFT, which in a few left the potential's cell as it was.", "The energies of the metals with a U, and of O₂, F₂ and Cl₂, each have a shift that is fitted to measured formation enthalpies.", "A label such as Ce1 counts that element's sites, in the structure's order.", "The formation energy is relative to bcc Cs, Ce's fitted energy and solid Br₂.", "Our list of phases has no other structure of this formula, so none was compared.", "The electrons with a U may settle in several states, and this is the lowest that a search found in this cell. The moment on Ce is the spin alone, without the orbital moment, which opposes the spin and is usually larger.", "In our tests on UO₂, CeO₂ and CeF₃, the gap in r²SCAN+U was about 1 to 3 eV too narrow (against the measured gaps in Chen and Kaltsoyannis, J. Phys. Chem. C 126, 11426, 2022; Lukens et al., Chemical Science, 2023; and Itoh et al., Journal of Luminescence, 2009).", "r²SCAN+U can choose the wrong magnetic order, or give one to a crystal that really has none."], "caution": "Some of these results are doubtful; see the notes after them.", "structure": {"cell": {"a": 14.091, "b": 7.636, "c": 13.926}, "sites": [["Cs", "4c", 0.0494, 0.25, 0.192], ["Ce", "4c", 0.2372, 0.25, 0.5381], ["Ce", "4c", 0.251, 0.25, 0.8397], ["Br", "4c", 0.3988, 0.25, 0.6849], ["Br", "8d", 0.1152, 0.0099, 0.4195], ["Br", "8d", 0.1275, 0.01, 0.9579], ["Br", "8d", 0.1742, 0.0035, 0.691]], "relaxed_in": "r²SCAN+U (U = 1 eV on Ce)", "before_relaxation": {"source": "a measured one from the Crystallography Open Database", "space_group": "Pnma", "cell": {"a": 13.666, "b": 7.571, "c": 13.86}, "sites": [["Cs", "4c", 0.0524, 0.25, 0.1908], ["Ce", "4c", 0.2333, 0.25, 0.5368], ["Ce", "4c", 0.2493, 0.25, 0.8387], ["Br", "4c", 0.4016, 0.25, 0.6834], ["Br", "8d", 0.1106, 0.0084, 0.4181], ["Br", "8d", 0.1263, 0.0089, 0.9575], ["Br", "8d", 0.1715, 0.0015, 0.6901]]}}, "values": {"formation_energy_eV_per_atom": -2.243, "energy_above_hull_meV_per_atom": 0, "band_gap_eV": 1.91, "gap_is_direct": true, "least_direct_gap_eV": 1.91, "density_g_per_cm3": 4.31, "volume_Å3_per_atom": 37.46, "magnetic_order": "ferromagnetic", "kind_of_order_is_decided_in_this_method": false, "net_moment_μB_per_formula_unit": 2.0, "dimensions_of_bonding": 3, "is_polar": false, "nearest_neighbours_Å": {"Ce–Br": 2.95, "Cs–Br": 3.78}, "neighbours": {"Cs": "12 Br at 3.78 to 4.35 Å", "Ce1 and Ce2": "7 Br at 2.95 to 3.06 Å", "Br1, Br3 and Br4": "2 Ce at 2.97 to 3.06 Å (88 to 104° apart) and 2 Cs at 3.81 to 4.35 Å", "Br2": "2 Ce at 2.95 and 3.01 Å (105° apart) and 1 Cs at 3.78 Å"}, "lowest_mixture_of_other_formulas": [{"formula": "CeBr3", "space_group": "P6_3/m", "share_of_atoms": 0.6, "formation_energy_eV_per_atom": -2.246, "structure_is_from": "the Materials Project"}, {"formula": "Cs2CeBr5", "space_group": "Pnma", "share_of_atoms": 0.4, "formation_energy_eV_per_atom": -2.199, "structure_is_by_analogy": true}], "energy_above_that_mixture_meV_per_atom": -16}, "measured": ["Measured at 200 K: a = 13.666 Å, b = 7.571 Å and c = 13.860 Å (Wu et al., Journal of Materials Chemistry C, 2015; COD 7234501). The relaxed volume is 4.5% larger. In the measured cell, the relaxed fractional coordinates put every atom within 0.07 Å of its measured place.", "Measured: volume 35.85 Å³/atom (200 K, diffraction)."], "notes_on_the_results": {"notes": ["The lowest orders that were compared lie within 1 meV per magnetic atom of each other, so in this method the crystal would order only below about 10 K, if at all, unless other pairs of spins couple more strongly.", "Through its 7 Br, each Ce shares a face with 1 Ce, and edges with 2 Ce. That count leaves out Cs.", "The relaxed crystal is itself among the listed phases, and the Materials Project or the COD lists a sample in its space group.", "The magnetic order is undecided, since the lowest states are too close to rank with confidence.", "Occupations of the f shells' natural orbitals, out of 1 for each spin, with U = 1 eV on Ce: Ce1, majority 1.00, 0.04, 0.02 × 2, 0.01 × 3 and minority 0.02, 0.01 × 6; Ce2, majority 1.00, 0.04, 0.02 × 2, 0.01 × 3 and minority 0.03, 0.02, 0.01 × 4, 0.00.", "The band gap is direct, at Γ. Both edges of the gap belong to the majority spin."]}, "run_times": {"relaxation_and_ground_state": ["The learned potential PET-MAD, first guess at the structure, which DFT may not use (40 atoms): 12 s on 4 vCPUs (AMD EPYC).", "r²SCAN+U single point, 44 runs: from 87 s to 17 min (both of those: 40 atoms, 12 k-points, spin-polarised, light settings) on 16 vCPUs (AMD EPYC), summing to 2.6 h.", "r²SCAN+U single point, 2 runs (40 atoms, 4 k-points, spin-polarised, light settings): 4.7 to 5.1 min each on 4 vCPUs (Intel Xeon).", "r²SCAN+U search for the lowest filling of the orbitals (40 atoms, 2 k-points, spin-polarised, light settings): 14 min on 16 vCPUs (AMD EPYC).", "r²SCAN+U search for the lowest filling of the orbitals (40 atoms, 2 k-points, spin-polarised, light settings): 4.8 min on 4 vCPUs (Intel Xeon).", "r²SCAN+U relaxation, 6 runs (40 atoms, spin-polarised): from 8.8 min to 18 min (both of those: 24 k-points, 2 steps) on 16 vCPUs (AMD EPYC), summing to 75 min.", "r²SCAN+U single point with band energies (40 atoms, 24 k-points, bands at 64 k-points, spin-polarised): 6.3 min on 32 vCPUs (AMD EPYC).", "r²SCAN+U single point with band energies (40 atoms, 24 k-points, bands at 7 k-points, spin-polarised): 6.5 min on 16 vCPUs (AMD EPYC).", "Together these used 71 vCPU-hours."]}}